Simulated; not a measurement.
{"formula": "Sr2Pd3AuSn4", "space_group": "P-4m2", "property": "electric field gradients and quadrupole couplings", "method": {"name": "r²SCAN", "program": "our DFT code", "known_error": "These runs use's own PAW data, which differ from the ground state's."}, "notes": ["The gradients are for atoms at rest. Vzz is the tensor's principal value of largest size. A coupling is the size of eQVzz/h, for the isotope's tabulated quadrupole moment Q (Stone, IAEA, INDC(NDS)-0833, 2021). A site's number counts its element's sites in the structure's order.", "Spin–orbit coupling is left out, which can move the gradients at and beside Au and Sn. In our tests it moved some heavy elements' by next to nothing, and Bi's in Bi₂Se₃ by over half."], "caution": "Some of these results are doubtful; see the notes after them.", "structure": {"cell": {"a": 4.665, "c": 10.871}, "sites": [["Sr", "2g", 0, 0.5, 0.2458], ["Pd", "1a", 0, 0, 0], ["Pd", "2g", 0, 0.5, 0.627], ["Au", "1b", 0.5, 0.5, 0], ["Sn", "1c", 0.5, 0.5, 0.5], ["Sn", "1d", 0, 0, 0.5], ["Sn", "2g", 0, 0.5, 0.8714]], "relaxed_in": "r²SCAN", "starting_structure": "a calculated one from the Alexandria database"}, "values": {"sites": {"Sr": {"Vzz_1e21_V_per_m2": 1.19, "asymmetry": 0.29, "isotope": "87Sr", "quadrupole_coupling_size_MHz": 8.81, "highest_NQR_line_MHz": 1.46}, "Pd1": {"Vzz_1e21_V_per_m2": 1.92, "asymmetry": 0.0, "isotope": "105Pd", "quadrupole_coupling_size_MHz": 30.6, "highest_NQR_line_MHz": 9.17}, "Pd2": {"Vzz_1e21_V_per_m2": -1.01, "asymmetry": 0.13, "isotope": "105Pd", "quadrupole_coupling_size_MHz": 16.2, "highest_NQR_line_MHz": 4.84}, "Au": {"Vzz_1e21_V_per_m2": 4.19, "asymmetry": 0.0, "Vzz_axis": "along c", "isotope": "197Au", "quadrupole_coupling_size_MHz": 55.5, "highest_NQR_line_MHz": 27.7}, "Sn1": {"Vzz_1e21_V_per_m2": -12.7, "asymmetry": 0.0}, "Sn2": {"Vzz_1e21_V_per_m2": -13.3, "asymmetry": 0.0}, "Sn3": {"Vzz_1e21_V_per_m2": -1.38, "asymmetry": 0.46}}}, "ground_state": {"method": "r²SCAN", "program": "our DFT code", "energy_above_hull_meV_per_atom": 13, "magnetic_order": "none"}, "notes_on_the_results": {"notes": ["By Löwdin's projections in our DFT code, Au's d orbitals hold 9.63 electrons, and dxy + dx²−y² − (dxz + dyz)/2 − dz² is −0.01, with z along the axis of Vzz. These counts move charge from anions to cations, so they compare only between sites with like neighbours, and to about 0.03 electron. A positive imbalance makes Vzz more positive, but uneven p orbitals, which aren't counted, often outweigh it.", "The gradient at Pd1 and Pd2 is what is left of large parts that cancel. In our repeats of gradients over 0.3 × 10²¹ V/m² that passed our other checks, our DFT code's and VASP's sizes differed by over a quarter at 3 of 36 sites of Pd.", "The gradient at Au is less sure than the known error says. Those of linear gold(I) were 11 to 38% too small, and those of square-planar gold(III) up to 1.9 mm/s off, most of all where the measured one is near zero.", "At Sr, Pd1, Pd2, Sn1, Sn2 and Sn3, a coarser mesh of k-points may change the gradient by up to a quarter, or by 0.04 × 10²¹ V/m² where it is small."]}, "run_times": {"this_property": ["Our DFT code, r²SCAN single point with electric field gradients (10 atoms, 1,620 k-points): 3.3 min on 4 vCPUs (Intel Xeon).", "Our DFT code, r²SCAN single point with electric field gradients on a coarser k-mesh as a check (10 atoms, 768 k-points): 86 s on 4 vCPUs (Intel Xeon).", "Our DFT code, r²SCAN single point (10 atoms, 384 k-points): 37 s on 4 vCPUs (AMD EPYC).", "Together these used 21 vCPU-minutes."]}}